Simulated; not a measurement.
{"series": "Wet etching by HF, with 6 further water molecules: Si(SiH₃)–SiH₃, with H or F on the centre", "what_changes": "the number of F groups on the centre", "about": "These values are gathered from the members' own records, and the series may have further members that aren't given here. A pair of members is compared in the methods that have both. The methods disagree on it if two put it in opposite orders, each by more than any stated margin, and it's otherwise too close to tell if one is within that margin. Signs are counted likewise. A percentage is null where the mean size is within the margin. Agreement between methods doesn't show that they're right.", "quantities": [{"quantity": "the free-energy barrier at 25 °C, in kJ/mol, as the largest rise from the separate reactants, their complex or an intermediate", "methods_and_checks": ["Each cluster is a free molecule, whose name gives the bond that breaks after a dash, or as atoms 1 and 2 of its SMILES, and one step's rate isn't a film's etch rate. The functionals' values are def2-TZVPD single points by PySCF 2.15.1, in SMD water unless another continuum is named, on B3LYP-D4's structures, which a learned potential proposed, and with B3LYP-D4's vibrations. Any CCSD(T) is Psi4 1.11's DLPNO, with MP2's correction to the basis limit and ωB97M-V's solvation. The separate reactants are the cluster alone, and the etchant with its waters, each at 1 mol/L but for water, which is pure. Every method's barrier is along the path whose top is the lowest found by ωB97M-V, though it may start from a minimum beside that path, and every method's highest free energy is on that same path, which needn't be the lowest by the other methods. These calculations missed their check against measurements. ωB97M-V's barriers are 13 kJ/mol (17%) off on average for molecules in water, and order 49 of 53 clearly different pairs rightly, but its differences are about as far off as the measured ones are large. Against films' etch rates it's 27 kJ/mol (30%) off for Si, Ge and their compounds, and 44 (54%) too low for metals' oxides. It orders only 24 of 35 clear pairs of films rightly, and wrongly makes nitride faster than silica in dilute HF, and Ge slower than Si in H₂O₂."], "members": [{"member": "SiH₂(SiH₃)–SiH₃", "note": "Associative.", "ωB97M-V": 104.3, "PBE0-D3(BJ)": 111.0, "r²SCAN-D4": 105.5, "LC-ωPBE-D3(BJ)": 118.3, "ωB97M-V in C-PCM": 113.6}, {"member": "Si(SiH₃)F₂–SiH₃", "note": "Associative. Its record lists a doubt.", "ωB97M-V": 73.7, "PBE0-D3(BJ)": 86.2, "r²SCAN-D4": 75.5, "LC-ωPBE-D3(BJ)": 97.8, "ωB97M-V in C-PCM": 88.0}], "agreement": {"margin": 4.0, "all methods": {"on_each_member's_sign": {"agree": 2, "disagree": 0}, "on_each_pair's_order": {"agree": 1, "disagree": 0}}, "PBE0-D3(BJ) against ωB97M-V": {"on_each_member's_sign": {"agree": 2, "disagree": 0}, "on_each_pair's_order": {"agree": 1, "disagree": 0}, "mean_difference": 9.6, "mean_absolute_difference_as_percent_of_the_mean_size": 10.8, "mean_absolute_difference_in_changes_between_members_as_percent_of_their_mean_size": 19.0}, "r²SCAN-D4 against ωB97M-V": {"on_each_member's_sign": {"agree": 2, "disagree": 0}, "on_each_pair's_order": {"agree": 1, "disagree": 0}, "mean_difference": 1.5, "mean_absolute_difference_as_percent_of_the_mean_size": 1.7, "mean_absolute_difference_in_changes_between_members_as_percent_of_their_mean_size": 2.0}, "LC-ωPBE-D3(BJ) against ωB97M-V": {"on_each_member's_sign": {"agree": 2, "disagree": 0}, "on_each_pair's_order": {"agree": 1, "disagree": 0}, "mean_difference": 19.0, "mean_absolute_difference_as_percent_of_the_mean_size": 21.4, "mean_absolute_difference_in_changes_between_members_as_percent_of_their_mean_size": 33.0}, "ωB97M-V in C-PCM against ωB97M-V": {"on_each_member's_sign": {"agree": 2, "disagree": 0}, "on_each_pair's_order": {"agree": 1, "disagree": 0}, "mean_difference": 11.8, "mean_absolute_difference_as_percent_of_the_mean_size": 13.3, "mean_absolute_difference_in_changes_between_members_as_percent_of_their_mean_size": 16.3}}}, {"quantity": "the path's highest free energy above the separate reactants at 25 °C, in kJ/mol", "methods_and_checks": ["Each cluster is a free molecule, whose name gives the bond that breaks after a dash, or as atoms 1 and 2 of its SMILES, and one step's rate isn't a film's etch rate. The functionals' values are def2-TZVPD single points by PySCF 2.15.1, in SMD water unless another continuum is named, on B3LYP-D4's structures, which a learned potential proposed, and with B3LYP-D4's vibrations. Any CCSD(T) is Psi4 1.11's DLPNO, with MP2's correction to the basis limit and ωB97M-V's solvation. The separate reactants are the cluster alone, and the etchant with its waters, each at 1 mol/L but for water, which is pure. Every method's barrier is along the path whose top is the lowest found by ωB97M-V, though it may start from a minimum beside that path, and every method's highest free energy is on that same path, which needn't be the lowest by the other methods. These calculations missed their check against measurements. ωB97M-V's barriers are 13 kJ/mol (17%) off on average for molecules in water, and order 49 of 53 clearly different pairs rightly, but its differences are about as far off as the measured ones are large. Against films' etch rates it's 27 kJ/mol (30%) off for Si, Ge and their compounds, and 44 (54%) too low for metals' oxides. It orders only 24 of 35 clear pairs of films rightly, and wrongly makes nitride faster than silica in dilute HF, and Ge slower than Si in H₂O₂."], "members": [{"member": "SiH₂(SiH₃)–SiH₃", "ωB97M-V": 104.3, "PBE0-D3(BJ)": 111.0, "r²SCAN-D4": 105.5, "LC-ωPBE-D3(BJ)": 118.3, "ωB97M-V in C-PCM": 113.6}, {"member": "Si(SiH₃)F₂–SiH₃", "ωB97M-V": 73.7, "PBE0-D3(BJ)": 86.2, "r²SCAN-D4": 75.5, "LC-ωPBE-D3(BJ)": 97.8, "ωB97M-V in C-PCM": 88.0}], "agreement": {"margin": 4.0, "all methods": {"on_each_member's_sign": {"agree": 2, "disagree": 0}, "on_each_pair's_order": {"agree": 1, "disagree": 0}}, "PBE0-D3(BJ) against ωB97M-V": {"on_each_member's_sign": {"agree": 2, "disagree": 0}, "on_each_pair's_order": {"agree": 1, "disagree": 0}, "mean_difference": 9.6, "mean_absolute_difference_as_percent_of_the_mean_size": 10.8, "mean_absolute_difference_in_changes_between_members_as_percent_of_their_mean_size": 19.0}, "r²SCAN-D4 against ωB97M-V": {"on_each_member's_sign": {"agree": 2, "disagree": 0}, "on_each_pair's_order": {"agree": 1, "disagree": 0}, "mean_difference": 1.5, "mean_absolute_difference_as_percent_of_the_mean_size": 1.7, "mean_absolute_difference_in_changes_between_members_as_percent_of_their_mean_size": 2.0}, "LC-ωPBE-D3(BJ) against ωB97M-V": {"on_each_member's_sign": {"agree": 2, "disagree": 0}, "on_each_pair's_order": {"agree": 1, "disagree": 0}, "mean_difference": 19.0, "mean_absolute_difference_as_percent_of_the_mean_size": 21.4, "mean_absolute_difference_in_changes_between_members_as_percent_of_their_mean_size": 33.0}, "ωB97M-V in C-PCM against ωB97M-V": {"on_each_member's_sign": {"agree": 2, "disagree": 0}, "on_each_pair's_order": {"agree": 1, "disagree": 0}, "mean_difference": 11.8, "mean_absolute_difference_as_percent_of_the_mean_size": 13.3, "mean_absolute_difference_in_changes_between_members_as_percent_of_their_mean_size": 16.3}}}, {"quantity": "the free energy of the whole reaction with the neutral reagent, between separate molecules with no explicit water at 25 °C, in kJ/mol", "methods_and_checks": ["Each cluster is a free molecule, whose name gives the bond that breaks after a dash, or as atoms 1 and 2 of its SMILES, and one step's rate isn't a film's etch rate. The functionals' values are def2-TZVPD single points by PySCF 2.15.1, in SMD water unless another continuum is named, on B3LYP-D4's structures, which a learned potential proposed, and with B3LYP-D4's vibrations. Any CCSD(T) is Psi4 1.11's DLPNO, with MP2's correction to the basis limit and ωB97M-V's solvation. The separate reactants are the cluster alone, and the etchant with its waters, each at 1 mol/L but for water, which is pure.", "Against eight measured equilibria, ωB97M-V's net reactions are 28 kJ/mol (109%) too favourable for the four in which HF replaces a borate's OH, and 6 (47%) off on average for the rest.", "Against the NBS tables (Wagman et al., J. Phys. Chem. Ref. Data 11, Suppl. 2, 1982), ωB97M-V in SMD hydrates a lone HF 14 kJ/mol (43%) too weakly, and a water 4 kJ/mol (16%) too strongly, which by itself makes the side with HF too high."], "members": [{"member": "SiH₂(SiH₃)–SiH₃", "ωB97M-V": -104.9, "PBE0-D3(BJ)": -81.4, "r²SCAN-D4": -97.3, "LC-ωPBE-D3(BJ)": -89.7, "CCSD(T)": -98.3, "ωB97M-V in C-PCM": -106.2}, {"member": "Si(SiH₃)F₂–SiH₃", "ωB97M-V": -158.3, "PBE0-D3(BJ)": -135.7, "r²SCAN-D4": -154.2, "LC-ωPBE-D3(BJ)": -142.3, "CCSD(T)": -155.2, "ωB97M-V in C-PCM": -159.9}], "agreement": {"margin": 4.0, "all methods": {"on_each_member's_sign": {"agree": 2, "disagree": 0}, "on_each_pair's_order": {"agree": 1, "disagree": 0}}, "PBE0-D3(BJ) against ωB97M-V": {"on_each_member's_sign": {"agree": 2, "disagree": 0}, "on_each_pair's_order": {"agree": 1, "disagree": 0}, "mean_difference": 23.1, "mean_absolute_difference_as_percent_of_the_mean_size": 17.5, "mean_absolute_difference_in_changes_between_members_as_percent_of_their_mean_size": 1.7}, "r²SCAN-D4 against ωB97M-V": {"on_each_member's_sign": {"agree": 2, "disagree": 0}, "on_each_pair's_order": {"agree": 1, "disagree": 0}, "mean_difference": 5.85, "mean_absolute_difference_as_percent_of_the_mean_size": 4.4, "mean_absolute_difference_in_changes_between_members_as_percent_of_their_mean_size": 6.6}, "LC-ωPBE-D3(BJ) against ωB97M-V": {"on_each_member's_sign": {"agree": 2, "disagree": 0}, "on_each_pair's_order": {"agree": 1, "disagree": 0}, "mean_difference": 15.6, "mean_absolute_difference_as_percent_of_the_mean_size": 11.9, "mean_absolute_difference_in_changes_between_members_as_percent_of_their_mean_size": 1.5}, "CCSD(T) against ωB97M-V": {"on_each_member's_sign": {"agree": 2, "disagree": 0}, "on_each_pair's_order": {"agree": 1, "disagree": 0}, "mean_difference": 4.85, "mean_absolute_difference_as_percent_of_the_mean_size": 3.7, "mean_absolute_difference_in_changes_between_members_as_percent_of_their_mean_size": 6.6}, "ωB97M-V in C-PCM against ωB97M-V": {"on_each_member's_sign": {"agree": 2, "disagree": 0}, "on_each_pair's_order": {"agree": 1, "disagree": 0}, "mean_difference": -1.45, "mean_absolute_difference_as_percent_of_the_mean_size": 1.1, "mean_absolute_difference_in_changes_between_members_as_percent_of_their_mean_size": 0.6}}}]}